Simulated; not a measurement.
{"material": "amorphous SiO₂/largely crystalline HfO₂ with an oxide layer of 50% Be and 50% Nb", "family": "dipole layers between amorphous silica and largely crystalline hafnia", "design": {"dopant": "Nb", "codopant": "Be", "share": 50}, "added_cations_1e14_per_cm2": {"Be": 3.63, "Nb": 3.63}, "method": "Learned potentials made this structure. NEP89 quenched the two films, and PET-MAD relaxed them, and then, with every mass set to 25 u, melted the middle of the stack at 5000 K, held it at 3200 K for 4.5 ps, cooled it to 1400 K in 9 ps and then to 100 K, and relaxed it. r²SCAN at 500 eV (PAW, Γ point, dipole correction) then relaxed it for up to 12 steps, towards 0.12 eV/Å. Atoms tagged 0 stayed where the potentials put them, and those tagged 2 moved as one body. The undoped stacks' and crystalline oxides' values were calculated beforehand in the DFT code, with the same PAW files. A threshold shift is the vacuum step of a blank, which is the same stack with a layer of HfO₂, less this stack's.", "check_against_measurements": "This method missed its check: for six elements, differences between mean shifts were 0.32 V off, where 0.25 was allowed and predicting no change gives 0.44. That supports a large change's direction, and not its size. The other quantities are unchecked. No measured shift was compared for Be. No measured shift was compared for Nb.", "limits": "There is no silicon channel, gate metal or fixed charge, and the layer was put at the interface by hand. The potentials have no explicit long-range electrostatics. PET-MAD's energies favour large dipoles more than r²SCAN's do, so it probably exaggerates differences between layers. The slab's free faces can set its gap. The melt's height is fixed by an assumed volume for each oxide, which the added thickness mostly repeats.", "note": "This is one small glass. Its step scatters from glass to glass by 0.6 to 1.2 V, depending on the layer, so only the mean of many is a prediction. A state's shares are as the DFT code divides it among the atoms, and another division would give other shares.", "zero_of_the_shifts": "The blank only adds HfO₂ to HfO₂, which should shift nothing, yet its vacuum step lies 0.26 ± 0.05 V from that of the stack with no layer, for an unknown cause. So the zero of these shifts is unsure by about that much, and those from the blank were mostly more negative than the measured ones. This layer's mean shift is negative from the blank and positive from the stack with no layer, so the calculation doesn't show which way it moves a threshold.", "threshold_shift_of_all_cells_V": {"mean": -0.103, "standard_error": 0.074, "cells": 126, "mean_from_the_stack_with_no_layer": 0.166}, "r2SCAN": {"vacuum_step_hafnia_less_silica_eV": -1.688, "slab_gap_eV": 3.703, "highest_filled_state_shares": {"O": 0.95, "Si": 0.0, "Hf": 0.05, "Nb": 0.0, "Be": 0.0}, "lowest_empty_state_shares": {"O": 0.33, "Si": 0.01, "Hf": 0.04, "Nb": 0.62, "Be": 0.0}, "threshold_shift_V": 0.921, "largest_force_left_eV_per_angstrom": 0.095, "dopants": {"Be": {"effective_coordination_number": 3.6, "oxygen_bond_angstrom": 1.622, "share_of_its_oxygens_on_Si": 0.27, "share_of_its_oxygens_on_Hf": 0.73}, "Nb": {"effective_coordination_number": 4.34, "oxygen_bond_angstrom": 1.896, "share_of_its_oxygens_on_Si": 0.18, "share_of_its_oxygens_on_Hf": 0.65}}, "Si_O_Si_bridges": 43, "oxygens_on_one_Si": 10, "O_O_bonds": 0}, "structure_from_the_learned_potentials": {"cell_angstrom": [10.5, 10.5, 29.0], "elements": "O Si Si O O Si Si O O Si O O O O O O Si Si O O O O O Si O O O O O Si O O Si Si Si O O O O O Si O Si O O Si O Si O O O O O O Si Si Si O Si O Si O O O O O Si Si Si O O O O O Hf O O O O O Hf O Hf O Hf O O O O Hf O O O O O Hf O Hf Hf O Hf O O Hf Hf O O O O Hf O O Hf O O Hf Hf O Hf Hf O Hf Hf O O O Hf O O O O Hf O Hf O O Hf Hf O O O O O O O O O O O Nb Nb O O O Be O Be Be Nb O Be O O O Nb O", "tags": "1000100101101101111100110000111110100111001011001001100111001011001001112222122121212212112222211222212112121122122112121111112121122112221111111111111111111111111111", "positions_angstrom": [[3.393, 0.226, 14.415], [0.858, 0.258, 6.691], [0.683, 7.931, 6.344], [0.767, 7.976, 7.974], [7.083, 8.513, 16.211], [5.648, 7.048, 6.598], [1.409, 3.101, 6.757], [4.966, 5.575, 12.943], [6.904, 7.275, 5.546], [3.219, 1.874, 14.342], [10.149, 9.171, 12.529], [8.52, 2.298, 8.219], [2.628, 2.339, 10.812], [5.044, 0.118, 11.619], [2.857, 6.079, 8.063], [0.605, 0.824, 11.606], [0.824, 5.015, 11.542], [5.314, 0.536, 10.043], [8.569, 7.848, 11.028], [1.671, 9.036, 10.523], [10.346, 3.455, 6.498], [1.143, 9.414, 5.81], [1.952, 2.215, 13.34], [8.612, 8.642, 12.428], [4.306, 6.373, 5.942], [8.108, 4.556, 6.997], [7.948, 8.412, 7.63], [8.141, 2.042, 5.746], [7.526, 9.828, 12.249], [7.657, 2.609, 9.592], [9.268, 4.002, 13.334], [1.931, 5.443, 10.464], [5.465, 6.455, 11.691], [8.178, 8.204, 6.01], [5.935, 9.568, 12.527], [1.36, 10.481, 8.214], [1.685, 6.778, 5.816], [4.068, 1.237, 9.162], [5.95, 9.624, 9.481], [8.27, 7.716, 13.682], [8.206, 0.493, 6.299], [6.148, 6.028, 7.746], [6.563, 9.97, 15.629], [6.993, 0.261, 7.394], [0.425, 3.382, 11.445], [0.347, 9.801, 11.232], [1.627, 2.932, 8.344], [8.802, 3.104, 6.823], [10.013, 9.665, 9.823], [5.395, 8.51, 7.327], [6.852, 3.969, 9.249], [8.495, 2.792, 10.912], [4.45, 6.264, 10.392], [9.749, 0.4, 6.814], [2.838, 5.842, 6.469], [3.035, 2.546, 9.272], [8.435, 6.3, 10.723], [6.981, 5.886, 11.334], [6.639, 9.308, 8.063], [1.596, 1.596, 6.123], [1.445, 2.143, 11.835], [2.412, 4.269, 6.184], [5.526, 8.038, 12.118], [6.527, 1.547, 9.939], [9.667, 7.594, 5.82], [8.064, 9.692, 5.305], [3.305, 5.474, 9.536], [0.899, 9.18, 9.065], [7.376, 5.182, 8.315], [8.451, 6.051, 9.136], [9.996, 2.652, 15.381], [3.833, 3.961, 9.224], [4.522, 6.606, 21.884], [4.192, 8.356, 23.695], [3.043, 10.106, 23.269], [7.0, 4.856, 23.649], [8.391, 1.586, 20.174], [9.445, 8.359, 23.692], [7.043, 10.11, 21.689], [0.268, 3.019, 18.248], [0.379, 1.356, 22.162], [4.13, 4.602, 16.094], [5.636, 4.856, 22.17], [8.364, 7.066, 18.769], [3.046, 3.106, 23.266], [1.748, 4.862, 23.645], [7.853, 0.503, 15.511], [7.049, 6.6, 21.687], [0.684, 1.359, 20.102], [9.697, 8.556, 18.455], [4.519, 3.106, 21.876], [4.518, 10.109, 21.884], [9.77, 6.61, 21.879], [1.747, 1.356, 23.635], [9.444, 4.862, 23.695], [2.06, 10.06, 19.527], [0.412, 6.576, 18.192], [8.299, 6.607, 23.272], [5.634, 1.358, 22.174], [9.442, 1.352, 23.69], [8.297, 3.107, 23.277], [8.259, 4.617, 19.424], [1.794, 3.11, 21.683], [1.896, 3.142, 19.591], [1.222, 6.794, 16.337], [7.049, 3.107, 21.691], [1.961, 8.535, 15.757], [9.77, 3.11, 21.887], [3.178, 1.349, 19.71], [9.715, 1.224, 18.733], [9.763, 10.106, 21.874], [7.003, 8.356, 23.641], [9.81, 4.798, 18.299], [1.794, 10.104, 21.682], [1.798, 6.606, 21.682], [7.049, 3.047, 19.546], [4.366, 4.935, 18.151], [4.188, 1.361, 23.695], [5.37, 4.512, 14.561], [3.046, 6.605, 23.27], [3.133, 4.919, 19.795], [4.518, 1.443, 18.195], [2.017, 6.654, 19.571], [5.791, 4.899, 19.998], [0.601, 4.836, 20.021], [0.496, 8.372, 20.032], [0.384, 4.86, 22.168], [7.001, 3.352, 14.998], [1.75, 8.358, 23.639], [1.278, 5.057, 13.086], [5.869, 9.798, 14.151], [8.297, 10.106, 23.271], [7.0, 1.361, 23.65], [8.418, 6.958, 15.469], [1.486, 4.7, 15.961], [4.19, 4.852, 23.69], [0.383, 8.36, 22.164], [5.632, 8.358, 22.17], [0.461, 10.195, 18.149], [3.182, 10.345, 17.676], [2.729, 2.243, 15.804], [5.989, 8.216, 20.05], [3.022, 8.359, 19.638], [2.84, 6.35, 17.662], [9.814, 5.587, 11.274], [5.458, 0.23, 16.599], [9.834, 8.016, 16.531], [4.582, 8.127, 15.989], [10.386, 6.399, 14.727], [6.744, 6.661, 19.553], [8.252, 2.34, 15.807], [5.634, 3.169, 18.064], [4.49, 2.779, 13.937], [6.53, 6.117, 15.449], [7.447, 0.222, 20.094], [3.118, 3.198, 17.959], [5.861, 7.277, 16.375], [2.753, 3.664, 16.351], [0.053, 4.516, 14.568], [8.394, 10.005, 18.94], [9.327, 3.439, 11.897], [5.752, 6.489, 17.896], [5.942, 1.15, 19.756], [9.151, 5.036, 16.353], [3.491, 9.567, 15.943], [8.232, 2.39, 17.716]]}, "structure_after_r2SCAN": {"cell_angstrom": [10.5, 10.5, 29.0], "elements": "O Si Si O O Si Si O O Si O O O O O O Si Si O O O O O Si O O O O O Si O O Si Si Si O O O O O Si O Si O O Si O Si O O O O O O Si Si Si O Si O Si O O O O O Si Si Si O O O O O Hf O O O O O Hf O Hf O Hf O O O O Hf O O O O O Hf O Hf Hf O Hf O O Hf Hf O O O O Hf O O Hf O O Hf Hf O Hf Hf O Hf Hf O O O Hf O O O O Hf O Hf O O Hf Hf O O O O O O O O O O O Nb Nb O O O Be O Be Be Nb O Be O O O Nb O", "tags": "1000100101101101111100110000111110100111001011001001100111001011001001112222122121212212112222211222212112121122122112121111112121122112221111111111111111111111111111", "positions_angstrom": [[3.064, 0.409, 14.337], [0.858, 0.258, 6.691], [0.683, 7.931, 6.344], [0.767, 7.976, 7.974], [6.632, 8.773, 16.152], [5.648, 7.048, 6.598], [1.409, 3.101, 6.757], [4.747, 5.739, 12.832], [6.904, 7.275, 5.546], [3.017, 2.051, 14.338], [9.951, 9.257, 12.453], [8.52, 2.298, 8.219], [2.55, 2.363, 10.85], [4.858, 0.219, 11.515], [2.857, 6.079, 8.063], [0.539, 0.883, 11.638], [0.694, 5.138, 11.541], [5.217, 0.57, 9.955], [8.353, 8.004, 10.9], [1.599, 9.063, 10.563], [10.346, 3.455, 6.498], [1.143, 9.414, 5.81], [1.718, 2.428, 13.391], [8.395, 8.805, 12.299], [4.306, 6.373, 5.942], [8.108, 4.556, 6.997], [7.948, 8.412, 7.63], [8.141, 2.042, 5.746], [7.343, 10.023, 12.153], [7.618, 2.582, 9.562], [9.067, 4.034, 13.2], [1.868, 5.503, 10.498], [5.357, 6.589, 11.612], [8.178, 8.204, 6.01], [5.758, 9.706, 12.434], [1.36, 10.481, 8.214], [1.685, 6.778, 5.816], [3.969, 1.279, 9.109], [5.888, 9.652, 9.45], [7.924, 7.897, 13.528], [8.206, 0.493, 6.299], [6.148, 6.028, 7.746], [6.112, 10.224, 15.551], [6.993, 0.261, 7.394], [0.325, 3.489, 11.397], [0.259, 9.869, 11.204], [1.627, 2.932, 8.344], [8.802, 3.104, 6.823], [9.989, 9.722, 9.766], [5.395, 8.51, 7.327], [6.852, 3.969, 9.249], [8.459, 2.644, 10.889], [4.377, 6.391, 10.304], [9.749, 0.4, 6.814], [2.838, 5.842, 6.469], [2.978, 2.585, 9.31], [8.329, 6.427, 10.695], [6.874, 5.993, 11.304], [6.639, 9.308, 8.063], [1.596, 1.596, 6.123], [1.33, 2.243, 11.844], [2.412, 4.269, 6.184], [5.408, 8.168, 12.023], [6.429, 1.57, 9.839], [9.667, 7.594, 5.82], [8.064, 9.692, 5.305], [3.236, 5.516, 9.554], [0.899, 9.18, 9.065], [7.376, 5.182, 8.315], [8.42, 6.08, 9.131], [9.572, 2.922, 15.432], [3.777, 3.997, 9.321], [3.822, 6.99, 21.766], [3.492, 8.74, 23.577], [2.344, 10.49, 23.151], [6.301, 5.24, 23.531], [7.708, 1.936, 20.07], [8.746, 8.743, 23.574], [6.344, 10.494, 21.572], [-0.434, 3.453, 18.216], [-0.32, 1.74, 22.045], [3.66, 4.935, 15.987], [4.937, 5.239, 22.053], [7.838, 7.358, 18.663], [2.347, 3.49, 23.149], [1.049, 5.246, 23.527], [7.396, 0.768, 15.482], [6.35, 6.984, 21.57], [0.018, 1.726, 19.996], [9.08, 8.934, 18.277], [3.82, 3.49, 21.758], [3.818, 10.493, 21.767], [9.071, 6.994, 21.762], [1.048, 1.74, 23.517], [8.745, 5.246, 23.578], [1.4, 10.443, 19.403], [-0.14, 6.959, 18.064], [7.6, 6.99, 23.154], [4.935, 1.742, 22.056], [8.743, 1.736, 23.573], [7.598, 3.491, 23.16], [7.538, 4.976, 19.339], [1.094, 3.494, 21.565], [1.217, 3.546, 19.476], [0.712, 7.093, 16.218], [6.35, 3.491, 21.573], [1.468, 8.797, 15.626], [9.07, 3.494, 21.769], [2.484, 1.756, 19.479], [9.043, 1.599, 18.651], [9.064, 10.49, 21.756], [6.304, 8.74, 23.523], [9.13, 5.263, 18.278], [1.094, 10.487, 21.564], [1.099, 6.99, 21.565], [6.351, 3.371, 19.416], [3.754, 5.326, 18.074], [3.489, 1.745, 23.577], [4.989, 4.788, 14.518], [2.347, 6.989, 23.152], [2.468, 5.295, 19.714], [3.772, 1.848, 17.911], [1.385, 7.039, 19.483], [5.103, 5.29, 19.88], [-0.076, 5.27, 19.937], [-0.184, 8.766, 19.898], [-0.315, 5.244, 22.05], [6.69, 3.73, 14.844], [1.051, 8.742, 23.522], [1.036, 5.202, 13.113], [5.582, 9.99, 14.024], [7.598, 10.49, 23.153], [6.301, 1.744, 23.532], [7.977, 7.226, 15.344], [1.081, 4.905, 15.838], [3.491, 5.236, 23.572], [-0.316, 8.744, 22.046], [4.933, 8.742, 22.053], [-0.181, 10.597, 18.009], [2.625, 10.569, 17.587], [2.687, 2.416, 15.89], [5.396, 8.55, 19.908], [2.36, 8.747, 19.595], [2.286, 6.732, 17.567], [9.74, 5.809, 11.26], [4.926, 0.448, 16.443], [9.34, 8.337, 16.363], [4.13, 8.354, 15.84], [9.957, 6.624, 14.576], [6.164, 6.992, 19.44], [7.804, 2.611, 15.705], [4.968, 3.528, 17.934], [4.246, 2.975, 13.907], [6.093, 6.399, 15.37], [6.732, 0.591, 19.943], [2.435, 3.653, 17.841], [5.42, 7.554, 16.275], [2.356, 3.956, 16.242], [-0.328, 4.751, 14.509], [7.756, 10.348, 18.828], [9.239, 3.37, 11.848], [5.218, 6.799, 17.771], [5.268, 1.507, 19.599], [8.708, 5.395, 16.279], [3.033, 9.775, 15.881], [7.58, 2.738, 17.587]]}, "run_times": ["melt and quench of 2 cells with the learned potential PET-MAD, 64 runs (166 atoms): 3,505 to 8,430 s each on 4 vCPUs (AMD EPYC).", "r²SCAN relaxation, 128 runs (166 atoms): 115 to 928 s each on 16 vCPUs (AMD EPYC, Intel Xeon).", "HSE06 single point, 4 runs (166 atoms): 408 to 660 s each on 16 vCPUs (AMD EPYC, Intel Xeon)."]}